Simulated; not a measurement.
{"material": "GaN with Hf on 6.25% of the cation sites and compensating vacancies on 2.08% of the cation sites, stress-free", "series": ["Wurtzites with 3 Hf on cation sites and 1 cation vacancy, in a cell of 48 formula units, stress-free: the host changes", "GaN with 3 X on cation sites and 1 cation vacancy, in a cell of 48 formula units, stress-free: the element X changes", "GaN with 3n Hf on cation sites and n cation vacancies, in a cell of 48 formula units, stress-free: the number n changes"], "method": "Plane-wave PAW DFT in our DFT code, with static nuclei, in a neutral periodic cell of 48 formula units, Ga44Hf3N48. Structures were searched with the learned potential PET-MAD, which also proposed the steps, and relaxed on r²SCAN+rVV10's forces at the k-point (¼, ¼, ¼). Values in r²SCAN, PBEsol and LDA are each relaxed again in that functional, on its own lattice, and HSE06's are single points on the r²SCAN+rVV10 structures. Energies, gaps and charges are taken on four k-points that include Γ, after a search for lower electronic states, which also tries spin in the main method, and in the others if the gap is narrow. A gap is between the last filled and the first empty level there, a defect's included. The smooth cutoff is centred at 570 eV, or 510 eV in HSE06. The cell's size and c/a are free, and it keeps its hexagonal shape. The cations are in one fixed quasi-random arrangement. Coordinations are Hoppe's effective ones, with their weighted bond lengths. The dopants' and vacancies' sites aren't searched again in the reversed state, so it can differ in energy. Uniform reversal is a climbing elastic band on which the columns of atoms along c are held in step. The atoms are otherwise free. A barrier is its top over the starting state. That top wasn't tested for a second unstable direction, so a lower way may lie beside it. The polarisation is half the charge that a reversal moves along c, by Berry phases. Those phases, and the images' and the reversed state's energies, are at (¼, ¼, ¼). The steepest slope is the field along c at which the band's own path would run downhill throughout. Nothing is relaxed in a field, so it only estimates the intrinsic coercive field. Real films switch by nuclei and moving walls, at lower fields. The free path holds no atoms, and its barrier depends on the cell's size. It was searched with PET-MAD, on which its way between the saddles rests. The other methods have only the saddle that is highest in the main one.", "known_errors": ["The checks against measurements give mean differences, for r²SCAN+rVV10 unless another method is named. Our marks were set beforehand. A value's is in brackets, and changes between compositions or stresses have to be within 50% of their size, with 80% going the right way.", "The polarisation, against the remanent one of AlScN, AlBN, AlYN, AlGdN, GaScN and ZnMgO films: 7% off on 15 values (mark 10%); the changes are 37% off; 6 of 6 go the right way. This met our marks.", "The steepest slope of a uniform reversal's energy against its polarisation, in stress-free cells, against alloy films' coercive fields: 4.0 times as large on 9 values (mark 50%). This missed our marks. In clamped AlScN it's 6 times. Films switch by nuclei and moving walls.", "That slope's relative changes, against those of coercive fields: the changes are 39% off; 12 of 14 go the right way. This met our marks.", "Barriers have no measured values. Other dopants weren't checked, nor the effects of vacancies.", "VASP's r²SCAN+rVV10 differs by 1% on 6 barriers (of 228 meV per formula unit on average).", "In undoped crystals, on 24 barriers (of 409 meV per formula unit on average), the differences from the RPA are 3% for r²SCAN+rVV10, 4% for r²SCAN, 8% for PBEsol, 4% for LDA and 2% for HSE06.", "The free path is searched twice, the second time harder, and the lower sound one is kept. ", "Our DFT code warns that the Berry phases' mesh is coarse, but 2×2×4 k-points changed 7 polarisations by 0.2% at most.", "Another quasi-random arrangement of the dopants changed 12 uniform barriers by 4% on average, and 19 meV per formula unit at most."], "starting_state": {"r²SCAN+rVV10": {"a_A": 3.205, "c_A": 5.188, "c_over_a": 1.619, "mean_u": 0.3812, "least_and_most_buckling_of_a_column_A": [0.11, 0.67], "volume_per_cation_site_A3": 23.08, "by_element": {"Ga": {"coordination": 4.0, "bond_A": 1.946, "bader_charge_e": 1.67}, "Hf": {"coordination": 4.2, "bond_A": 2.055, "bader_charge_e": 2.36}, "N": {"coordination": 3.9, "bond_A": 1.951, "bader_charge_e": -1.67}}}, "gap_eV": {"r²SCAN+rVV10": 1.35, "HSE06": 2.24}}, "uniform_reversal": {"by the layered hexagonal structure": {"motion": "Each buckled layer flattens, and buckles the other way.", "barrier_meV_per_formula_unit": {"r²SCAN+rVV10": 381.3, "r²SCAN": 387.3, "PBEsol": 361.9, "LDA": 375.8, "HSE06": 382.2}, "polarisation_uC_per_cm2": {"r²SCAN+rVV10": 128.2, "r²SCAN": 127.6, "PBEsol": 127.8, "LDA": 130.5}, "steepest_slope_as_a_field_there_and_back_MV_per_cm": {"r²SCAN+rVV10": [32.1, 32.1], "r²SCAN": [31.7, 31.7], "PBEsol": [30.6, 30.6], "LDA": [32.0, 32.0]}, "reversed_state's_energy_meV_per_formula_unit": {"r²SCAN+rVV10": 2.1, "r²SCAN": 2.1, "PBEsol": 2.0, "LDA": 2.2}, "r²SCAN+rVV10": {"anions'_mean_travel_against_the_cations_A": 1.243, "effective_charge_of_an_anion_over_that_travel_e": -2.97, "images": {"charge_switched_uC_per_cm2": [0.0, 6.0, 16.2, 33.8, 60.0, 92.4, 128.3, 164.1, 196.2, 221.9, 239.6, 250.1, 256.3], "energy_meV_per_formula_unit": [0.0, 17.4, 64.7, 140.4, 243.0, 340.8, 381.5, 341.3, 245.1, 144.5, 68.5, 19.8, 2.1], "largest_force_left_eV_per_A": 0.07}}, "top": {"r²SCAN+rVV10": {"a_A": 3.321, "c_A": 4.732, "c_over_a": 1.425, "mean_u": 0.5, "least_and_most_buckling_of_a_column_A": [-0.01, 0.0], "volume_per_cation_site_A3": 22.6, "by_element": {"Ga": {"coordination": 3.5, "bond_A": 1.937, "bader_charge_e": 1.7}, "Hf": {"coordination": 4.5, "bond_A": 2.072, "bader_charge_e": 2.38}, "N": {"coordination": 3.5, "bond_A": 1.945, "bader_charge_e": -1.71}}}, "gap_eV": {"r²SCAN+rVV10": 1.8, "HSE06": 2.62}}}}, "lowest_free_path_found": {"search": "PET-MAD relaxed 10 paths, towards 1 reversed state. The one that was kept, by its r²SCAN+rVV10 top, began as the route by the layered hexagonal structure, taken by single columns. It has 20 high summits in PET-MAD, of which r²SCAN+rVV10 refined 1.", "barrier_meV_per_formula_unit": {"r²SCAN+rVV10": 105.5, "r²SCAN": 100.1, "PBEsol": 98.5, "LDA": 105.2, "HSE06": 97.0}, "r²SCAN+rVV10": {"barrier_eV_per_cell": 5.06, "barrier_over_the_lowest_uniform_one": 0.28, "columns_at_the_top": {"under a fifth of the way": 16, "on their way": 2, "over four fifths of the way": 6}}, "top": {"r²SCAN+rVV10": {"a_A": 3.218, "c_A": 5.255, "c_over_a": 1.633, "mean_u": 0.4506, "least_and_most_buckling_of_a_column_A": [-0.71, 0.7], "volume_per_cation_site_A3": 23.57, "by_element": {"Ga": {"coordination": 3.9, "bond_A": 1.942, "bader_charge_e": 1.67}, "Hf": {"coordination": 4.2, "bond_A": 2.054, "bader_charge_e": 2.36}, "N": {"coordination": 3.8, "bond_A": 1.948, "bader_charge_e": -1.68}}}, "gap_eV": {"r²SCAN+rVV10": 1.36, "HSE06": 2.24}}}, "changes": {"from": "GaN, stress-free", "the barrier to uniform reversal by the layered hexagonal structure, in meV per formula unit": {"r²SCAN+rVV10": -108.9, "r²SCAN": -108.1, "PBEsol": -106.2, "LDA": -111.2, "HSE06": -107.5, "methods_agree_on_the_sign": "yes"}, "the barrier on the lowest free path found, in meV per formula unit": {"r²SCAN+rVV10": -20.7, "r²SCAN": -19.9, "PBEsol": -20.0, "LDA": -21.4, "HSE06": -19.4, "methods_agree_on_the_sign": "yes"}, "the polarisation that reverses by the layered hexagonal structure, in μC/cm²": {"r²SCAN+rVV10": -6.0, "r²SCAN": -5.9, "PBEsol": -5.9, "LDA": -6.1, "methods_agree_on_the_sign": "yes"}}, "r²SCAN+rVV10_structure_at_the_top_by_the_layered_hexagonal_structure": {"cell_A": [[9.963, 0.0, 0.0], [0.0, 11.505, 0.0], [0.0, 0.0, 9.464]], "fractional_positions": {"Ga": "0.9980 0.0007 0.9710; 0.1653 0.2521 0.9738; 0.0011 0.1665 0.2198; 0.1657 0.4191 0.2189; 0.9961 0.9988 0.4681; 0.1657 0.2549 0.4655; 0.0035 0.1677 0.7193; 0.1636 0.4196 0.7206; 0.9989 0.5012 0.9739; 0.1651 0.7474 0.9710; 0.9971 0.6690 0.2180; 0.1638 0.9144 0.2124; 0.9978 0.5010 0.4657; 0.1615 0.7454 0.4686; 0.0006 0.6657 0.7215; 0.1624 0.9158 0.7272; 0.3337 0.9983 0.9703; 0.5024 0.2494 0.9777; 0.3316 0.1682 0.2126; 0.5029 0.4167 0.2191; 0.5029 0.2526 0.4607; 0.3297 0.1661 0.7271; 0.3325 0.5031 0.9781; 0.5055 0.7441 0.9318; 0.3345 0.6717 0.2210; 0.5007 0.9151 0.2106; 0.3324 0.5035 0.4616; 0.5091 0.7435 0.5100; 0.3238 0.6716 0.7192; 0.4995 0.9200 0.7280; 0.6687 0.9996 0.9696; 0.8341 0.2506 0.9711; 0.6690 0.1649 0.2194; 0.8316 0.4143 0.2196; 0.6701 0.9977 0.4692; 0.8343 0.2495 0.4681; 0.6699 0.1628 0.7195; 0.8418 0.4110 0.7200; 0.6721 0.5060 0.9376; 0.8263 0.7472 0.9317; 0.8355 0.9152 0.2177; 0.6730 0.5056 0.5020; 0.8268 0.7473 0.5079; 0.8374 0.9206 0.7214", "Hf": "0.3340 0.9984 0.4686; 0.4959 0.4136 0.7202; 0.6666 0.6670 0.2196", "N": "0.0006 0.0012 0.2174; 0.1668 0.2513 0.2178; 0.0026 0.1663 0.4682; 0.1659 0.4197 0.4627; 0.0033 0.0041 0.7218; 0.1683 0.2537 0.7216; 0.0005 0.1676 0.9710; 0.1673 0.4181 0.9769; 0.9976 0.5010 0.2181; 0.1653 0.7488 0.2174; 0.9954 0.6652 0.4719; 0.1580 0.9111 0.4665; 0.0009 0.4995 0.7216; 0.1617 0.7530 0.7222; 0.9968 0.6669 0.9676; 0.1673 0.9170 0.9729; 0.3329 0.0007 0.2280; 0.4995 0.2500 0.2174; 0.3339 0.1758 0.4670; 0.5009 0.4189 0.4809; 0.3282 0.0014 0.7105; 0.4999 0.2376 0.7212; 0.3333 0.1654 0.9725; 0.4994 0.4172 0.9585; 0.3367 0.5011 0.2210; 0.4932 0.7556 0.2198; 0.3340 0.6691 0.4693; 0.5085 0.9107 0.4741; 0.3223 0.5074 0.7189; 0.4864 0.7560 0.7211; 0.3343 0.6677 0.9708; 0.4995 0.9163 0.9640; 0.6667 0.9987 0.2170; 0.8351 0.2481 0.2217; 0.6663 0.1657 0.4654; 0.8339 0.4155 0.4710; 0.6680 0.9993 0.7219; 0.8358 0.2452 0.7175; 0.6679 0.1669 0.9735; 0.8336 0.4161 0.9686; 0.6665 0.4903 0.2194; 0.8398 0.7546 0.2199; 0.6679 0.6648 0.4557; 0.8332 0.9153 0.4716; 0.6763 0.4890 0.7205; 0.8429 0.7569 0.7199; 0.6663 0.6660 0.9846; 0.8334 0.9155 0.9674"}}, "run_times": ["one route's r²SCAN+rVV10 relaxations and elastic bands in our DFT code, with starts and steps from PET-MAD (95 atoms): 590 s on 8 vCPUs (AMD EPYC).", "a search for paths with PET-MAD, and its r²SCAN+rVV10 saddles in our DFT code, 2 runs (95 atoms): 1,592 to 3,353 s each on 16 vCPUs (AMD EPYC).", "r²SCAN+rVV10 single points in our DFT code, with a search for lower electronic states and Bader charges (95 atoms): 620 s on 16 vCPUs (Intel Xeon).", "the phases, bands and saddle relaxed again in r²SCAN, in our DFT code, with steps from PET-MAD (95 atoms): 1,144 s on 8 vCPUs (Intel Xeon).", "r²SCAN single points in our DFT code, with a search for lower electronic states (95 atoms): 536 s on 16 vCPUs (Intel Xeon).", "the phases, bands and saddle relaxed again in PBEsol, in our DFT code, with steps from PET-MAD (95 atoms): 788 s on 8 vCPUs (Intel Xeon).", "PBEsol single points in our DFT code, with a search for lower electronic states (95 atoms): 102 s on 16 vCPUs (AMD EPYC).", "the phases, bands and saddle relaxed again in LDA, in our DFT code, with steps from PET-MAD (95 atoms): 812 s on 8 vCPUs (Intel Xeon).", "LDA single points in our DFT code, with a search for lower electronic states (95 atoms): 83 s on 16 vCPUs (AMD EPYC).", "HSE06 single points in our DFT code, with a search for lower electronic states (95 atoms): 70 s on one H100.", "r²SCAN+rVV10 single points in our DFT code, with a search for lower electronic states and Berry phases (95 atoms): 282 s on 16 vCPUs (AMD EPYC).", "r²SCAN single points in our DFT code, with a search for lower electronic states and Berry phases (95 atoms): 336 s on 16 vCPUs (Intel Xeon).", "PBEsol single points in our DFT code, with a search for lower electronic states and Berry phases (95 atoms): 71 s on 16 vCPUs (AMD EPYC).", "LDA single points in our DFT code, with a search for lower electronic states and Berry phases (95 atoms): 70 s on 16 vCPUs (AMD EPYC)."]}